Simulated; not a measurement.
{"formula": "Rb2AgYCl6", "space_group": "P2_1/c", "property": "Bader charges", "method": {"name": "r²SCAN+rVV10, with Bader's analysis of the density", "program": "our DFT code", "known_error": "In our tests on over 100 crystals, our DFT code's and VASP's mean charges of an element differed by 0.01 e in the median, and by about 0.3 e at most, in perchlorates, where our DFT code's match a calculation with all the electrons."}, "notes": ["A Bader charge is not an oxidation state: in a salt it's usually smaller, and in an alloy it also counts how the atoms share the space.", "Our own script averages the atoms' charges, and gives any maximum of the density on a bond between two like atoms of a non-metal or metalloid to those atoms.", "The remaining notes are on the crystal's structure and ground state.", "r²SCAN+rVV10 puts Cu's and Ag's filled d levels too high, so such a compound's gap is typically 1 to 2 eV too narrow, and can close."], "caution": "The crystal's structure or ground state is in some doubt; see the notes after the results.", "values": {"mean_charges_e": {"Rb": 0.88, "Ag": 0.65, "Y": 2.16, "Cl": -0.76}, "mean_basin_volumes_Å3": {"Rb": 28.3, "Ag": 19.0, "Y": 13.7, "Cl": 32.7}}, "structure": {"cell": {"a": 7.276, "b": 7.488, "c": 12.702, "beta": 124.36}, "sites": [["Rb", "4e", 0.2329, 0.0561, 0.7494], ["Ag", "2a", 0, 0, 0], ["Y", "2d", 0.5, 0, 0.5], ["Cl", "4e", 0.1719, 0.1989, 0.4649], ["Cl", "4e", 0.2708, 0.7093, 0.4679], ["Cl", "4e", 0.3211, 0.0067, 0.2537]], "relaxed_in": "r²SCAN+rVV10", "starting_structure": "a calculated one from the Alexandria database"}, "ground_state": {"method": "r²SCAN+rVV10", "program": "our DFT code", "energy_above_hull_meV_per_atom": 10, "magnetic_order": "none"}, "notes_on_the_results": {"notes": ["The remaining notes are on the crystal's structure and ground state.", "Learned potentials relaxed some other structures of this formula and put them higher, and DFT didn't calculate them, so one may still be lower."]}, "run_times": {"this_property": ["Our DFT code, r²SCAN+rVV10 single point with Bader charges (20 atoms, 72 k-points): 14 s on 16 vCPUs (AMD EPYC)."]}}